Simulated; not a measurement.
{"series": "The Σ7 (0001) twist boundary in hcp crystals", "what_changes": "the crystal", "about": "These values are gathered from the members' own records, and the series may have further members that aren't given here. A pair of members is compared in the methods that have both. The methods disagree on it if two put it in opposite orders, each by more than any stated margin, and it's otherwise too close to tell if one is within that margin. Signs are counted likewise. A percentage is null where the mean size is within the margin. Agreement between methods doesn't show that they're right.", "quantities": [{"quantity": "the boundary's energy, in J/m²", "methods_and_checks": [{"for": ["Co"], "about": "DFT at 0 K in the DFT code, on the lowest form that a search with potentials found, but for any that was set aside. The parted faces keep the boundary's repeat, with no larger reconstruction, and may keep part of the boundary. This sort missed its lab check, of clean boundaries in metals. The median of three of our higher-energy boundaries stood for a polycrystal. The energies were measured hot, and ours are at 0 K. Works of separation are unchecked."}, {"for": ["Hf", "Re", "Ru", "Ti", "Zr"], "about": "DFT at 0 K in the DFT code, on the lowest form that a search with potentials found, but for any that was set aside. r²SCAN relaxed it, and PBEsol and RPBE are single points, scaled to their own bulk volumes. The parted faces keep the boundary's repeat, with no larger reconstruction, and may keep part of the boundary. This sort missed its lab check, of clean boundaries in metals. The median of three of our higher-energy boundaries stood for a polycrystal. The energies were measured hot, and ours are at 0 K. Works of separation are unchecked."}], "members": [{"member": "Co"}, {"member": "Hf", "r²SCAN": 0.464, "PBEsol": 0.42, "RPBE": 0.412}, {"member": "Re", "note": "With all its atoms free, the cleaved cell's thin grains or its second boundary changed, and r²SCAN's work of separation was 4.64 J/m². So the half of it around that boundary was held, which can leave the work a few per cent high.", "r²SCAN": 0.88, "PBEsol": 0.954, "RPBE": 0.854}, {"member": "Ru", "r²SCAN": 1.16, "PBEsol": 1.212, "RPBE": 1.051}, {"member": "Ti", "note": "In our r²SCAN single points the ω phase lies about 15 meV an atom below hcp, so an ω-like core would be favoured.", "r²SCAN": 0.387, "PBEsol": 0.359, "RPBE": 0.355}, {"member": "Zr", "note": "In our r²SCAN single points the ω phase lies about 15 meV an atom below hcp, so an ω-like core would be favoured.", "r²SCAN": 0.341, "PBEsol": 0.289, "RPBE": 0.307}]}, {"quantity": "the work of separation, in J/m²", "methods_and_checks": [{"for": ["Co"], "about": "DFT at 0 K in the DFT code, on the lowest form that a search with potentials found, but for any that was set aside. The parted faces keep the boundary's repeat, with no larger reconstruction, and may keep part of the boundary. This sort missed its lab check, of clean boundaries in metals. The median of three of our higher-energy boundaries stood for a polycrystal. The energies were measured hot, and ours are at 0 K. Works of separation are unchecked."}, {"for": ["Hf", "Re", "Ru", "Ti", "Zr"], "about": "DFT at 0 K in the DFT code, on the lowest form that a search with potentials found, but for any that was set aside. r²SCAN relaxed it, and PBEsol and RPBE are single points, scaled to their own bulk volumes. The parted faces keep the boundary's repeat, with no larger reconstruction, and may keep part of the boundary. This sort missed its lab check, of clean boundaries in metals. The median of three of our higher-energy boundaries stood for a polycrystal. The energies were measured hot, and ours are at 0 K. Works of separation are unchecked."}], "members": [{"member": "Co"}, {"member": "Hf", "r²SCAN": 3.36, "PBEsol": 3.39, "RPBE": 2.85}, {"member": "Re", "note": "With all its atoms free, the cleaved cell's thin grains or its second boundary changed, and r²SCAN's work of separation was 4.64 J/m². So the half of it around that boundary was held, which can leave the work a few per cent high.", "r²SCAN": 4.68, "PBEsol": 5.01, "RPBE": 4.04}, {"member": "Ru", "r²SCAN": 4.52, "PBEsol": 4.85, "RPBE": 3.76}, {"member": "Ti", "note": "In our r²SCAN single points the ω phase lies about 15 meV an atom below hcp, so an ω-like core would be favoured.", "r²SCAN": 3.56, "PBEsol": 3.99, "RPBE": 3.24}, {"member": "Zr", "note": "In our r²SCAN single points the ω phase lies about 15 meV an atom below hcp, so an ω-like core would be favoured.", "r²SCAN": 3.08, "PBEsol": 3.23, "RPBE": 2.7}]}, {"quantity": "the excess volume, in Å³/Å²", "methods_and_checks": [{"for": ["Co"], "about": "DFT at 0 K in the DFT code, on the lowest form that a search with potentials found, but for any that was set aside. The parted faces keep the boundary's repeat, with no larger reconstruction, and may keep part of the boundary. This sort missed its lab check, of clean boundaries in metals. The median of three of our higher-energy boundaries stood for a polycrystal. The energies were measured hot, and ours are at 0 K. Works of separation are unchecked."}, {"for": ["Hf", "Re", "Ru", "Ti", "Zr"], "about": "DFT at 0 K in the DFT code, on the lowest form that a search with potentials found, but for any that was set aside. r²SCAN relaxed it, and PBEsol and RPBE are single points, scaled to their own bulk volumes. The parted faces keep the boundary's repeat, with no larger reconstruction, and may keep part of the boundary. This sort missed its lab check, of clean boundaries in metals. The median of three of our higher-energy boundaries stood for a polycrystal. The energies were measured hot, and ours are at 0 K. Works of separation are unchecked."}], "members": [{"member": "Co"}, {"member": "Hf", "r²SCAN": 0.11}, {"member": "Re", "note": "With all its atoms free, the cleaved cell's thin grains or its second boundary changed, and r²SCAN's work of separation was 4.64 J/m². So the half of it around that boundary was held, which can leave the work a few per cent high.", "r²SCAN": 0.06}, {"member": "Ru", "r²SCAN": 0.14}, {"member": "Ti", "note": "In our r²SCAN single points the ω phase lies about 15 meV an atom below hcp, so an ω-like core would be favoured.", "r²SCAN": 0.07}, {"member": "Zr", "note": "In our r²SCAN single points the ω phase lies about 15 meV an atom below hcp, so an ω-like core would be favoured.", "r²SCAN": 0.04}]}]}